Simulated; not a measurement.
{"step": "Al(CH3)2(Cp)* → Al(CH3)(Cp)* + CH3*", "abbreviations": {"Cp": "cyclopentadienyl, C5H5"}, "face": "Al₃Sc(111)", "about": "Part of a network of reactions for the thermal atomic layer deposition of Al3Sc on itself. The slab was cut from the crystal at rev-vdW-DF2's lattice (a = 4.094 Å), and is 7.3 Å thick, with its lowest 50% of atoms held and Al and Sc outermost. In rev-vdW-DF2 it had the lowest surface energy of 9 endings of 5 low-index faces that aren't polar, each in its smallest cell, at chemical potentials midway between those of the film's equilibria with its two neighbouring solids. In rev-vdW-DF2's tests of this slab with Cl, CO and an adatom, a finer k-mesh than the energies' moved an energy of adsorption by up to 0.03 eV (2.3%), a wider cell (where the site was the same) by 0.04 eV (2.8%), and more held layers by 0.11 eV (7.6%), where the percentages are of those energies' mean size.", "method": "Plane-wave PAW DFT in our DFT code. rev-vdW-DF2 made the structures and vibrations, from starts that learned potentials proposed, and r²SCAN+rVV10, optB88-vdW and RPBE are single points on those structures. optB88-vdW is close kin to rev-vdW-DF2, so their agreement shows little, and RPBE has no dispersion, so it binds large fragments too weakly. A star marks what is adsorbed. Each fragment is alone in its cell on a clean face, where a film that grows is crowded and rough. Energies are electronic, with no zero-point energy unless they say so. The slab is Al48Sc16, with its lowest 32 atoms held, in a cell of 1.16 nm² by 25 Å, with a dipole correction. Its k-mesh is 2×2 shifted for structures and 3×3 shifted for energies, which are extrapolated from a Gaussian smearing of 0.2 eV. Each energy had a search for lower electronic states. rev-vdW-DF2's also tested for a magnet, and the other methods have spin only where it found one. Wavenumbers are with the slab held still, so by the reduced mass the stretch of a bond to one of its atoms is too low, by up to about half where that atom is much the lighter. Reactants and products are each at their lowest found, and apart, from runs that aren't among those timed here. Free molecules and solids were relaxed in rev-vdW-DF2 too, in cells and meshes of their own, and each method has one cutoff for them and the slab. Atoms count as bonded within 1.22 times the sum of their covalent radii plus 0.1 Å, and hollows of different stacking aren't told apart.", "search": "The learned potential PET-MAD began 18 scans and 40 guesses with the bonds half made, and refined the lowest, which it also tried at 24 other places. Another learned potential climbed from 32 copies of the lowest tops. DFT tried 3 of the lowest paths, and a lower one may exist. Moves between sites and conformers are taken to be faster than the step. One calculator jumped between all these structures, which is the likely cause of any warning on its trajectory's energy.", "known_errors": ["Against 15 barriers of small molecules on Ru, Rh, Ir and NiAl, derived from measurements (three are those of functionals that match molecular beams, one of them RPBE), the mean absolute error was 0.41 eV (46% of the mean size) in rev-vdW-DF2, 0.50 (55%) in r²SCAN+rVV10, 0.35 (39%) in optB88-vdW and 0.16 (18%) in RPBE. On average rev-vdW-DF2 put the 7 from the gas 0.56 eV (77%) too low, the 5 splittings on the surface 0.29 eV (31%) too low and the 3 recombinations 0.28 eV (22%) too high. In rev-vdW-DF2, 29 differences between them of over 0.2 eV (0.87 on average) were 58% off, and 86% had the right sign. So rev-vdW-DF2 missed our pass mark (0.2 eV and 25%, with differences under 50% off and 85% right in sign). RPBE met it. Trends between faces are barely tested. No measured case had a halogen, a precursor or a large ligand, or was on Mo or a silicide.", "In all 26 whole reactions that were checked against tabulated enthalpies (of metal halides, carbonyls and RuO₄), all four methods put the way from the gaseous precursor to the film too far uphill, by a mean 1.6 to 1.9 eV a molecule (47% to 57% of the mean size). Their spread doesn't show this error, and how it's shared among the steps is unknown.", "A random 162 steps were searched again on PET-MAD alone, about three times as hard and from another seed. In rev-vdW-DF2 its top was over 0.1 eV lower (about 14% of a typical barrier) in 24, and that much higher in 11. Only 10 of the lower ones were converged saddles that lead to the products, and those were at most 0.5 eV lower.", "As a test of the program alone, VASP made r²SCAN+rVV10 single points on the same structures for 1099 steps of smaller fragments without spin. Its barriers differed from our DFT code's by a mean 0.004 eV (0.6% of their mean size), and by at most 0.03."], "outcome": "The top is a saddle that was converged on DFT's forces, with a negative curvature along its mode. DFT relaxations from its two sides gave the structures before and after it. Those could stop at 0.05 eV/Å, so either may be a shelf and no true minimum.", "top_above_the_reactants_eV": {"rev-vdW-DF2": 0.45, "r²SCAN+rVV10": 0.43, "optB88-vdW": 0.46, "RPBE": 0.49, "range": "0.06 eV, 13% of their mean size (0.03 eV without RPBE)"}, "top_above_the_free_molecule_eV": {"rev-vdW-DF2": -0.92, "r²SCAN+rVV10": -0.99, "optB88-vdW": -0.95, "RPBE": 0.51, "range": "1.50 eV, 178% of their mean size (0.07 eV without RPBE)", "signs": "differ, but only by RPBE's"}, "reaction_energy_eV": {"rev-vdW-DF2": -0.05, "r²SCAN+rVV10": -0.09, "optB88-vdW": -0.02, "RPBE": -0.07, "range": "0.07 eV, of values near zero (0.07 eV without RPBE)", "signs": "too near zero to tell"}, "rates": {"about": "By transition-state theory, at kT/h over the highest in free energy of the top and the two sides, with no tunnelling, diffusion or count of equivalent paths. Where two fragments meet, a constant is per site, and is to be multiplied by both coverages. The adsorbate's atoms vibrate harmonically on a rigid slab, with imaginary modes and those under 50 cm⁻¹ raised to that, which understates the entropy of what is loosely bound.", "°C": [200, 300, 400], "forward": {"rev-vdW-DF2_zero_point_change_to_the_top_eV": -0.02, "rev-vdW-DF2_prefactor_over_the_top_at_300_°C_per_s": "1.7e+12", "log10_rate_constant_per_s": {"rev-vdW-DF2": [7.6, 8.4, 9.0], "r²SCAN+rVV10": [7.8, 8.6, 9.1], "optB88-vdW": [7.5, 8.3, 8.9], "RPBE": [7.2, 8.1, 8.7], "range": [0.6, 0.5, 0.4], "range_without_RPBE": [0.3, 0.3, 0.2]}}, "backward": {"rev-vdW-DF2_zero_point_change_to_the_top_eV": -0.02, "rev-vdW-DF2_prefactor_over_the_top_at_300_°C_per_s": "1.9e+12", "log10_rate_constant_per_s": {"rev-vdW-DF2": [7.1, 8.0, 8.6], "r²SCAN+rVV10": [6.9, 7.9, 8.5], "optB88-vdW": [7.3, 8.2, 8.8], "RPBE": [6.5, 7.5, 8.2], "range": [0.8, 0.7, 0.6], "range_without_RPBE": [0.4, 0.3, 0.3]}}, "from_the_gas": {"about": "Of an ideal gas that is trapped at every collision, and then either leaves or takes this step, on 15 sites a nm².", "collisions_per_site_and_s_at_10_Pa": [7300.0, 6600.0, 6100.0], "log10_chance_per_collision": {"rev-vdW-DF2": [0.0, 0.0, -0.1], "r²SCAN+rVV10": [0.0, 0.0, 0.0], "optB88-vdW": [0.0, 0.0, -0.1], "RPBE": [-11.9, -10.8, -10.1], "range": [11.9, 10.8, 10.1], "range_without_RPBE": [0.0, 0.0, 0.1]}}}, "in_rev-vdW-DF2": {"apart": {"Al(CH3)2(Cp)*": "Al to 2 Al and 1 Sc; C to 1 Sc (×2); H to 1 Sc", "Al(CH3)(Cp)*": "Al to 2 Al and 1 Sc; C to 1 Sc", "CH3*": "C to 1 Al and 1 Sc; H to 1 Sc"}, "along_the_path": {"before": {"eV_against_the_top_on_the_structures_mesh": -0.47, "parting_Al1–C2_Å": 1.99, "bonded": "Al to 2 Al and 1 Sc; C to 1 Sc (×2); H to 1 Sc"}, "top": {"eV_against_the_top_on_the_structures_mesh": 0.0, "parting_Al1–C2_Å": 2.43, "bonded": "Al to 2 Al and 1 Sc; C to 1 Al; C to 1 Sc"}, "after": {"eV_against_the_top_on_the_structures_mesh": -0.49, "parting_Al1–C2_Å": 4.19, "bonded": "Al to 2 Al and 1 Sc; C to 1 Al and 1 Sc; H to 1 Sc; C to 1 Sc"}}, "at_the_top": {"bonds_to_the_slab_Å": {"Al1–Al(s)": [2.59, 2.75], "Al1–Sc(s)": [2.97], "C2–Al(s)": [2.19], "C14–Sc(s)": [2.69]}, "own_bonds_Å": {"Al1–C2": 2.43, "Al1–C6": 1.99, "Al1–C10": 2.08, "C10–C12": 1.46, "C12–C14": 1.39, "C14–C16": 1.44, "C10–C18": 1.46, "C16–C18": 1.38}, "bader_charge_e": -1.09, "bader_charges_e": {"Al1": 1.25, "C2": -0.76, "C6": -0.74, "C10": -0.52, "C12": -0.08, "C14": -0.18, "C16": -0.07, "C18": -0.07}, "work_function_eV": {"clean": 4.43, "with_it": 3.92}, "d_band_centre_of_the_bonded_atoms_when_clean_eV": 1.95, "largest_move_of_a_slab_atom_Å": 0.23, "wavenumbers_cm-1": "166i 57 69 82 102 114 124 151 159 171 177 209 227 233 335 372 572 578 583 602 613 623 643 699 746 771 815 820 867 887 964 986 1022 1057 1097 1201 1215 1220 1288 1348 1353 1370 1396 1400 1404 1471 2805 2830 2862 2940 2990 2991 2993 2993 3104 3114 3125", "structure_Å": "Al1 0.00 0.00 2.06; C2 2.10 -1.21 2.11; H3 3.21 -1.05 2.05; H4 1.94 -2.24 2.47; H5 1.89 -0.55 2.97; C6 -1.25 -1.31 2.87; H7 -0.68 -2.05 3.45; H8 -1.93 -1.93 2.23; H9 -1.92 -0.77 3.56; C10 0.47 1.47 3.46; H11 0.65 0.79 4.31; C12 1.57 2.30 2.98; H13 2.62 2.00 2.93; C14 1.06 3.54 2.64; H15 1.66 4.42 2.34; C16 -0.35 3.56 2.95; H17 -1.01 4.42 2.82; C18 -0.70 2.34 3.47; H19 -1.70 2.04 3.81; Sc(s) -1.56 -1.31 -0.10; Al(s) 1.33 -1.37 0.07; Al(s) -0.18 1.23 -0.21; Sc(s) 1.33 3.69 -0.03"}}, "notes": ["No barrier was sought between the gas and its adsorbed state."], "run_times": ["a search for a fragment's poses with the learned potential PET-MAD (83 atoms): 1,438 s on 16 vCPUs (AMD EPYC).", "a search for a step's saddles with the learned potential PET-MAD (83 atoms): 1,896 s on 16 vCPUs (AMD EPYC).", "rev-vdW-DF2 search for a saddle and its ends in our DFT code, with the learned potential PET-MAD choosing the steps, 2 runs (83 atoms): 297 to 535 s each on 16 vCPUs (AMD EPYC).", "rev-vdW-DF2 relaxation of a slab in our DFT code (64 atoms): 17 s on 16 vCPUs (AMD EPYC).", "rev-vdW-DF2 single point on a slab in our DFT code, with a search for lower electronic states, 3 runs (64 to 83 atoms): 14 to 210 s each on 16 vCPUs (AMD EPYC).", "r²SCAN+rVV10 single point on a slab in our DFT code, with a search for lower electronic states, 2 runs (64 to 83 atoms): 59 to 143 s each on 16 vCPUs (AMD EPYC).", "optB88-vdW single point on a slab in our DFT code, with a search for lower electronic states, 2 runs (64 to 83 atoms): 23 to 48 s each on 16 vCPUs (AMD EPYC).", "RPBE single point on a slab in our DFT code, with a search for lower electronic states, 2 runs (64 to 83 atoms): 12 to 50 s each on 16 vCPUs (AMD EPYC).", "searches for saddles and their ends with a learned potential, and not DFT (83 atoms): 30 s on one shared H100.", "rev-vdW-DF2 force constants of an adsorbate by finite differences in our DFT code, 4 runs (83 atoms): 300 to 489 s each on 16 vCPUs (AMD EPYC)."]}